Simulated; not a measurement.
{"subject": "Diffusion of one Ag adatom on Ir(111) under 1.5% of biaxial tension", "series": ["Adatoms on Ir(111) under 1.5% of biaxial tension, in which the adatom changes", "Ag adatoms on Ir(111), under strain, in which the biaxial strain changes"], "substrate": "The cell has Ir₆₄ and one adatom, in 11.01 × 11.01 Å at 60°, and is 22.1 Å high. It was cut from the fcc crystal (a = 3.834 Å in r²SCAN+rVV10), with close-packed rows along x, and its lowest 32 atoms are held. The clean slab was relaxed in each semilocal method, also from one random shake, which found nothing lower by over 0.02 eV. No other reconstruction was tried, whatever the real face does.", "method": {"r²SCAN+rVV10": "Plane-wave PAW in the DFT code, with a cutoff of 570 eV (the middle of a smooth one), 3 × 3 k-points centred on Γ, Gaussian smearing of 0.15 eV extrapolated to zero, and a dipole correction. Sites and saddles were run without spin, unless a test of each found a lower magnetic state. Each site and saddle is converged to 0.03 eV/Å on DFT's own forces, and each saddle's DFT curvature along its path is negative or nearly zero, unless a doubt says otherwise. Forces had an SCF tolerance of 1e-6 eV an atom, which is looser than the default. Each energy had the default, and the program's search for lower electronic states.", "PBEsol": "Converged in the same way at its own lattice constant (-0.1%), with a cutoff of 420 eV. Its points began at r²SCAN+rVV10's, and it had no search of its own for other sites or paths.", "RPBE": "Converged in the same way at its own lattice constant (+1.4%), with a cutoff of 420 eV. Its points began at r²SCAN+rVV10's, and it had no search of its own for other sites or paths.", "search": "The learned potential PET-MAD-S v1.6.0, corrected to this case's 9 r²SCAN+rVV10 points, proposed the structures. From 6 unlike places it found 2 sites and traced 2 paths between sites, and 4 exchanges with one surface atom, of which DFT followed the lowest if it came within about 0.6 eV of the hops. Every energy here is DFT's, but which sites a saddle joins, and the stability of each point in other directions, rest on that corrected potential. An exchange that DFT didn't follow can still end far below the adatom's lowest site.", "left_out": "The energies have no zero-point or thermal part, and no spin–orbit coupling. The cell is neutral, and the surface has no defects but those named."}, "known_errors": ["No measurement on a strained, capped, alloyed or partly covered metal was compared. Against 87 measured barriers on flat faces, mostly of metals, r²SCAN+rVV10's median error is 26% (0.08 eV), more often too high than too low, which misses our mark of 20%. Between cases that share an adatom or a substrate and differ by over 0.1 eV, it has the right order in 169 of 186 pairs, with a mean error of 47% of the mean difference. The measurements have errors too, and those of different laboratories sometimes differ severalfold. On the 67 that all three have, the median errors are 25% in r²SCAN+rVV10, 26% in PBEsol and 19% in RPBE.", "Against 26 measured adsorption energies of metal atoms, nearly all on metals, r²SCAN+rVV10's median error is 26% (0.53 eV; always guessing the measured median gives 15%), and it binds too strongly in 21. That misses our mark of 10%.", "A harder search from other starts, begun on another potential, was made for 24 random cases of this sort. It changed none of 31 barriers by over 0.03 eV, and 2 more had a value in only one of the searches. Rearranged structures are only met by chance, and it met one over 0.1 eV below the usual search's lowest in 1 of those cases. In one its lowest site was 1.6 eV (20%) higher.", "In 15 random cases on flat metals, two more layers with a finer k-mesh and more vacuum changed barriers by a mean of 0.01 eV (2% of their mean size) and at most 0.03 eV, and adsorption energies by a mean of 0.04 eV (1% or less of their mean size) and at most 0.14 eV. In 1 case the larger cell gave no barrier. In one more the two cells' lowest sites were unlike structures, 2.8 eV apart.", "In 11 random cases on flat metals, a wider cell changed barriers by a mean of 0.01 eV (3% of their mean size) and at most 0.07 eV, and adsorption energies by a mean of 0.04 eV (1% of their mean size) and at most 0.11 eV. In one more the two cells' lowest sites were unlike structures, 1.1 eV apart."], "meanings": "An adsorption energy is from the clean slab and the free atom, and is negative where the atom binds. A barrier for hopping is the highest saddle on the lowest route that was found from the adatom's lowest site to a copy of it, less that site's energy. A structure counts as rearranged, and not as a site, if an atom of the slab has left its place, or if the adatom lies over 2 Å below where it would touch the slab from above (by covalent radii).", "doubts": ["Some of these results are doubtful; see the notes after them."], "energies_eV": {"barrier for hopping, in the easiest direction": {"r²SCAN+rVV10": 0.12, "PBEsol": 0.125, "RPBE": 0.092}, "adsorption energy": {"r²SCAN+rVV10": -3.008, "PBEsol": -2.906, "RPBE": -2.094}}, "agreement_between_methods": ["The barrier for hopping spans 0.033 eV among these 3 methods, or 29% of their mean size.", "The adsorption energy spans 0.914 eV among these 3 methods, or 34% of their mean size.", "They agree on the sign of each energy that more than one of them gives."], "rates_per_second": {"about": "At 25, 100, 250 and 400 °C, for crossing one copy of that saddle from the site that its barrier counts from, by transition-state theory with no tunnelling or recrossing. Every method takes r²SCAN+rVV10's prefactors, which treat the adatom alone, on a held slab, as a quantum harmonic oscillator. The prefactors haven't been checked against measurements, and an error of 0.1 eV in a barrier changes a rate 49-fold at 25 °C and 5.6-fold at 400 °C.", "hopping, in the easiest direction": {"prefactor": "1.4e12, 1.4e12, 1.4e12, 1.4e12 (from vibrations of 1.8, 1.8 and 4.4 THz at the site, and 2.4 and 4.4 THz across the saddle)", "note": "The barrier is under 3 kT from 100 °C in RPBE, and from 250 °C in r²SCAN+rVV10 and PBEsol. The motion is then no longer by separate hops, and the rate is only a scale.", "r²SCAN+rVV10": "1.3e10, 3.3e10, 9.7e10, 1.8e11", "PBEsol": "1.1e10, 2.9e10, 8.7e10, 1.6e11", "RPBE": "3.9e10, 8.0e10, 1.8e11, 2.8e11", "fastest_over_slowest": "3.6, 2.8, 2.1, 1.8"}}, "routes_in_r²SCAN+rVV10": {"barrier for hopping, in the easiest direction": "Routes of this height span the whole plane. On the corrected potential one of them has 2 moves, of 1.6 and 1.6 Å, and advances by (1.4, 2.4) Å."}, "sites_and_saddles_in_r²SCAN+rVV10": {"lowest site": {"place": "an fcc hollow (above no atom of the second layer)", "nearest_neighbours_A": "3 Ir at 2.72", "height_over_the_clean_slab's_outermost_atom_A": 2.18, "most_displaced_atom_of_the_slab": "Ir, by 0.04 Å", "adatom's_Bader_charge_e": 0.24, "adatom's_Hirshfeld_moment_muB": 0.0, "change_in_the_work_function_eV": -0.68, "atoms_around_the_adatom_A": "Ag 0.00 0.00 0.00; Ir 0.00 1.63 -2.18; Ir -1.41 -0.82 -2.18; Ir 1.41 -0.82 -2.18; Ir 2.76 1.59 -2.18; Ir 0.00 -3.19 -2.18; Ir -2.76 1.59 -2.18"}, "saddle of the hop": {"energy_over_the_lowest_site_eV": 0.12, "place": "a bridge", "nearest_neighbours_A": "2 Ir at 2.65", "height_over_the_clean_slab's_outermost_atom_A": 2.23, "most_displaced_atom_of_the_slab": "Ir, by 0.05 Å", "adatom's_Bader_charge_e": 0.25, "adatom's_Hirshfeld_moment_muB": 0.0, "change_in_the_work_function_eV": -0.7, "adatom's_rough_share_of_the_motion_along_the_path": 0.99, "atoms_around_the_adatom_A": "Ag 0.00 0.00 0.00; Ir 1.43 0.05 -2.23; Ir -1.43 0.05 -2.23; Ir 0.00 -2.33 -2.21; Ir 0.00 2.44 -2.21; Ir 2.76 -2.33 -2.23; Ir -2.76 -2.33 -2.23"}, "other site 1": {"energy_over_the_lowest_site_eV": 0.04, "place": "an hcp hollow (above an atom of the second layer)", "nearest_neighbours_A": "3 Ir at 2.73", "height_over_the_clean_slab's_outermost_atom_A": 2.2, "most_displaced_atom_of_the_slab": "Ir, by 0.04 Å", "adatom's_Bader_charge_e": 0.24, "adatom's_Hirshfeld_moment_muB": 0.0, "change_in_the_work_function_eV": -0.68, "atoms_around_the_adatom_A": "Ag 0.00 0.00 0.00; Ir 1.41 0.81 -2.19; Ir -1.41 0.81 -2.19; Ir 0.00 -1.63 -2.19; Ir 0.00 3.19 -2.20; Ir 2.76 -1.60 -2.20; Ir -2.76 -1.60 -2.20"}}, "clean_surface": {"work_function_eV": {"r²SCAN+rVV10": 5.58, "PBEsol": 5.57, "RPBE": 5.31}, "top_layer's_d_band_centre_from_the_Fermi_level_eV": {"r²SCAN+rVV10": {"Ir": -2.21}}}, "free_atom": {"moment_muB": {"r²SCAN+rVV10": 1.0, "PBEsol": 1.0, "RPBE": 1.0}}, "notes_on_the_results": {"doubts": ["For the saddle of the hop and clean slab, the program warned in r²SCAN+rVV10 that it couldn't rule out a lower magnetic state."]}, "run_times": ["r²SCAN+rVV10 relaxation of a bulk metal in the DFT code (1 atoms): 12 s on 8 vCPUs (AMD EPYC).", "r²SCAN+rVV10 relaxation of a clean slab (64 atoms): 1,209 s on 16 vCPUs (AMD EPYC).", "search for sites and paths on the learned potential PET-MAD-S v1.6.0 (65 atoms): 156 s on 8 vCPUs (AMD EPYC).", "r²SCAN+rVV10 single points that steer the search in the DFT code, 2 runs (65 atoms): 11 to 19 s each on one H100.", "search for sites and paths on the learned potential PET-MAD-S v1.6.0, corrected to the DFT points so far, 2 runs (65 atoms): 131 to 234 s each on 8 vCPUs (AMD EPYC, Intel Xeon).", "r²SCAN+rVV10 points that settle a minimum, and its search for lower states, in the DFT code, 2 runs (65 atoms): 87 to 89 s each on one H100.", "r²SCAN+rVV10 points that settle a saddle, and its search for lower states, in the DFT code (65 atoms): 90 s on one H100.", "r²SCAN+rVV10 single point of a clean slab, with the search for lower states, in the DFT code (64 atoms): 2,660 s on 16 vCPUs (AMD EPYC).", "r²SCAN+rVV10 states of a free atom in the DFT code (1 atoms): 38 s on 8 vCPUs (AMD EPYC).", "r²SCAN+rVV10 single points for the adatom's vibrations in the DFT code, 2 runs (65 atoms): 26 to 31 s each on one H100.", "PBEsol relaxation of a bulk metal in the DFT code (1 atoms): 8 s on 8 vCPUs (AMD EPYC).", "PBEsol relaxation of a clean slab, 2 runs (64 atoms): 33 to 259 s each on 16 vCPUs (AMD EPYC, Intel Xeon).", "PBEsol single point of a clean slab, with the search for lower states, in the DFT code (64 atoms): 308 s on 16 vCPUs (AMD EPYC).", "PBEsol states of a free atom in the DFT code (1 atoms): 9 s on 8 vCPUs (AMD EPYC).", "PBEsol points that settle a minimum, and its search for lower states, in the DFT code, 2 runs (65 atoms): 26 to 30 s each on one H100.", "PBEsol points that settle a saddle, and its search for lower states, in the DFT code (65 atoms): 31 s on one H100.", "RPBE relaxation of a bulk metal in the DFT code (1 atoms): 9 s on 8 vCPUs (AMD EPYC).", "RPBE relaxation of a clean slab, 2 runs (64 atoms): 30 to 419 s each on 16 vCPUs (AMD EPYC).", "RPBE single point of a clean slab, with the search for lower states, in the DFT code (64 atoms): 255 s on 16 vCPUs (AMD EPYC).", "RPBE states of a free atom in the DFT code (1 atoms): 10 s on 8 vCPUs (AMD EPYC).", "RPBE points that settle a minimum, and its search for lower states, in the DFT code, 2 runs (65 atoms): 31 to 37 s each on one H100.", "RPBE points that settle a saddle, and its search for lower states, in the DFT code (65 atoms): 43 s on one H100."]}